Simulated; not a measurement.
{"formula": "SrCuO2", "space_group": "P4/mmm", "property": "Raman spectrum", "method": {"name": "harmonic modes at Γ, from force constants by displacements in r²SCAN", "program": "The DFT code, with our own scripts for the modes and their symmetries", "known_error": "In our tests on 8 metals, half of 23 measured Raman lines were met within 2.1%, but three were 13 to 15% off."}, "notes": ["Scattering by magnons is left out.", "The k-points can move a metal's low modes far: in our tests a denser mesh raised one by half in one metal, and made a large imaginary one real in another.", "The remaining notes are on the crystal's structure and ground state.", "Without a U, r²SCAN can turn an insulating oxide or halide with moments into a metal.", "r²SCAN can give a metal moments that are too large, or that the real one lacks, and can choose the wrong order."], "structure": {"cell": {"a": 3.909, "c": 3.445}, "sites": [["Sr", "1a", 0, 0, 0], ["Cu", "1d", 0.5, 0.5, 0.5], ["O", "2e", 0, 0.5, 0.5]], "relaxed_in": "r²SCAN", "starting_structure": "a calculated one from the Open Quantum Materials Database"}, "values": {"lines_allowed_by_symmetry": 0, "strongest_line_cm-1": null, "strongest_line_percent_of_area": null, "strongest_line_efficiency_1e-9_per_cm_per_sr": 0, "total_efficiency_1e-9_per_cm_per_sr": 0, "lines": [], "optical_modes_by_where_symmetry_allows_them": {"infrared": "2A2u + 3Eu", "neither Raman nor infrared": "B2u"}}, "ground_state": {"method": "r²SCAN", "program": "dft", "energy_above_hull_meV_per_atom": 9, "magnetic_order": "antiferromagnetic"}, "notes_on_the_results": {"notes": ["There is no first-order Raman line. Weaker scattering by pairs of phonons isn't calculated.", "A separate calculation of its harmonic spectrum, by frozen waves, found no imaginary mode at its own wavevectors.", "The remaining notes are on the crystal's structure and ground state.", "The crystal lies 9 meV per atom above another structure of this formula, one from the Materials Project in space group Cmcm."]}, "run_times": {"this_property": ["r²SCAN finite-difference Γ-point phonons with their ground state (16 atoms, 512 k-points, spin-polarised): 23 min on 16 vCPUs (AMD EPYC)."]}}